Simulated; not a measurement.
{"property": "core-level binding energies and their shifts (XPS)", "molecule": "HiPr-fmd", "molecule_name": "N,N'-diisopropylformamidine", "structure_from": "One conformer of a single free molecule, which r²SCAN+rVV10 in our DFT code relaxed from the learned potential OrbMol's. Some such vapours are largely dimers, and some of these compounds may never have been made.", "definition": "A binding energy is the energy that takes one electron out of that atom's core shell, with the other electrons relaxed and the nuclei held, as in the main line of an X-ray photoelectron spectrum (XPS). It counts from the vacuum level. A shift is this line less the other, so that a positive one is a higher binding energy. Its initial-state part is the change in the depth of the shell's Kohn–Sham level without a hole, and its final-state part is the rest, which is negative where the hole is better screened. Satellites, multiplets and vibrations are left out.", "method": "Plane-wave PAW DFT in VASP 6.6.1, in r²SCAN, HSE06, RPBE and PBEsol, all on that one structure, with a cutoff of 450 eV, real-space projectors, Gaussian smearing of 0.05 eV and a cube 19 Å wide, with the Coulomb kernel cut off. The PAW files are C, N_GW and H. Each energy is the difference of two self-consistent total energies, with and without the hole (ΔSCF). The hole is spherical and has no spin, and the rest of the core is frozen. The runs have no spin. The electron leaves the molecule. With a hole the bands' fillings are held, with few or no empty bands, so VASP's warnings of too few bands and of their order are expected. The energy is minimised until a step gains under 3 meV, or for at most 40 steps (twice, if those still gain over 30), in PBEsol from the ground state's orbitals, and then in each other functional from the last one's. That aims at the state which grows out of the ground state, though where the hole pulls an empty level down, electrons can drift into it. Charges are Bader's, from critic2, and count the hole's own. They're only a rough guide to a shift, since a hole makes its atom's basin swell, and the border between two atoms of one element moves easily.", "scale": "The calculation gives only differences, so each functional is made to match one measured line of each element, which no shift depends on: C 1s at 290.84 eV in CH4 gas (as given by Wang and Chong, 2025); N 1s at 405.52 eV in NH3 gas (as given by Jana and Herbert, 2023).", "known_errors": "Our lab check was on free molecules. r²SCAN missed 90 measured shifts between two gases or two atoms of one by 0.14 eV on average, or 7% of their mean size (HSE06 by 0.16 eV, RPBE by 0.21 eV and PBEsol by 0.17 eV), and by 0.8 at most, and had the right sign in 86 of the 86 of 0.2 eV or more. That met our own marks. On the molecules by which we chose the PAW files, r²SCAN's shifts differed on average from those of all-electron PySCF, whose whole core relaxes, by 0.05 eV for C (1%; 10 molecules; 0.03 eV in the final-state part alone) and 0.04 eV for N (1%; 8 molecules; 0.02 eV in the final-state part alone). A line also depends on its structure: bonds 0.02 Å shorter moved one molecule's Hf 4f by 0.22 eV.", "lines": [{"line": "C 1s", "atom": "C1", "which_is": "C bonded to 3 H and C", "atoms_like_it_with_itself": 2, "bond_lengths_ang": {"H": [1.09, 1.09, 1.09], "C": [1.53]}, "binding_energy_eV": {"r²SCAN": 289.97, "HSE06": 289.99, "RPBE": 289.94, "PBEsol": 290.01}, "shifts": [{"from": "free CH4's C bonded to 4 H", "eV": {"r²SCAN": -0.87, "HSE06": -0.85, "RPBE": -0.91, "PBEsol": -0.83}, "initial-state_part_in_r²SCAN_eV": -0.1, "final-state_part_in_r²SCAN_eV": -0.77}], "in_r²SCAN": {"bader_charge_without_and_with_the_hole_e": [-0.02, -1.09]}}, {"line": "C 1s", "atom": "C2", "which_is": "C bonded to H, N and 2 C", "atoms_like_it_with_itself": 1, "bond_lengths_ang": {"H": [1.11], "N": [1.45], "C": [1.52, 1.53]}, "binding_energy_eV": {"r²SCAN": 290.91, "HSE06": 290.97, "RPBE": 290.84, "PBEsol": 291.0}, "shifts": [{"from": "free CH4's C bonded to 4 H", "eV": {"r²SCAN": 0.07, "HSE06": 0.13, "RPBE": 0.0, "PBEsol": 0.16}, "initial-state_part_in_r²SCAN_eV": 1.14, "final-state_part_in_r²SCAN_eV": -1.07}], "in_r²SCAN": {"bader_charge_without_and_with_the_hole_e": [0.45, -0.69]}}, {"line": "N 1s", "atom": "N3", "which_is": "N bonded to 2 C", "atoms_like_it_with_itself": 1, "bond_lengths_ang": {"C": [1.27, 1.45]}, "binding_energy_eV": {"r²SCAN": 403.06, "HSE06": 403.09, "RPBE": 402.97, "PBEsol": 403.2}, "shifts": [{"from": "free NH3's N bonded to 3 H", "eV": {"r²SCAN": -2.46, "HSE06": -2.43, "RPBE": -2.55, "PBEsol": -2.32}, "initial-state_part_in_r²SCAN_eV": -0.53, "final-state_part_in_r²SCAN_eV": -1.93}], "in_r²SCAN": {"bader_charge_without_and_with_the_hole_e": [-1.29, -1.16]}}, {"line": "C 1s", "atom": "C4", "which_is": "C bonded to H and 2 N", "atoms_like_it_with_itself": 1, "bond_lengths_ang": {"H": [1.1], "N": [1.27, 1.36]}, "binding_energy_eV": {"r²SCAN": 291.88, "HSE06": 292.03, "RPBE": 291.66, "PBEsol": 291.83}, "shifts": [{"from": "free CH4's C bonded to 4 H", "eV": {"r²SCAN": 1.04, "HSE06": 1.19, "RPBE": 0.82, "PBEsol": 0.99}, "initial-state_part_in_r²SCAN_eV": 2.09, "final-state_part_in_r²SCAN_eV": -1.05}], "in_r²SCAN": {"bader_charge_without_and_with_the_hole_e": [1.28, -0.16]}}, {"line": "N 1s", "atom": "N5", "which_is": "N bonded to H and 2 C", "atoms_like_it_with_itself": 1, "bond_lengths_ang": {"H": [1.01], "C": [1.36, 1.46]}, "binding_energy_eV": {"r²SCAN": 404.99, "HSE06": 404.98, "RPBE": 404.9, "PBEsol": 405.07}, "shifts": [{"from": "free NH3's N bonded to 3 H", "eV": {"r²SCAN": -0.53, "HSE06": -0.54, "RPBE": -0.62, "PBEsol": -0.45}, "initial-state_part_in_r²SCAN_eV": 1.04, "final-state_part_in_r²SCAN_eV": -1.57}], "in_r²SCAN": {"bader_charge_without_and_with_the_hole_e": [-1.27, -1.2]}}, {"line": "C 1s", "atom": "C6", "which_is": "C bonded to H, N and 2 C", "atoms_like_it_with_itself": 1, "bond_lengths_ang": {"H": [1.09], "N": [1.46], "C": [1.52, 1.53]}, "binding_energy_eV": {"r²SCAN": 291.51, "HSE06": 291.55, "RPBE": 291.44, "PBEsol": 291.58}, "shifts": [{"from": "free CH4's C bonded to 4 H", "eV": {"r²SCAN": 0.67, "HSE06": 0.71, "RPBE": 0.6, "PBEsol": 0.74}, "initial-state_part_in_r²SCAN_eV": 1.62, "final-state_part_in_r²SCAN_eV": -0.95}], "in_r²SCAN": {"bader_charge_without_and_with_the_hole_e": [0.41, -0.7]}}, {"line": "C 1s", "atom": "C7", "which_is": "C bonded to 3 H and C", "atoms_like_it_with_itself": 2, "bond_lengths_ang": {"H": [1.09, 1.09, 1.09], "C": [1.53]}, "binding_energy_eV": {"r²SCAN": 290.22, "HSE06": 290.23, "RPBE": 290.19, "PBEsol": 290.26}, "shifts": [{"from": "free CH4's C bonded to 4 H", "eV": {"r²SCAN": -0.62, "HSE06": -0.61, "RPBE": -0.65, "PBEsol": -0.58}, "initial-state_part_in_r²SCAN_eV": 0.13, "final-state_part_in_r²SCAN_eV": -0.75}], "in_r²SCAN": {"bader_charge_without_and_with_the_hole_e": [0.02, -1.09], "range_of_the_like_atoms'_initial-state_shifts_from_this_one_eV": [0.0, 0.31]}}], "agreement_of_the_functionals": {"shifts_whose_sign_they_agree_on": 6, "shifts_whose_sign_they_disagree_on": 0, "other_shifts_within_0.1_eV_of_zero_in_one_or_more": 1, "their_mean_span": "0.17 eV, or 19% of the shifts' mean size"}, "structure": {"about": "In Å. The atoms with lines are numbered.", "atoms": ["C1 0.00 0.00 0.00", "C2 -0.74 -1.32 0.20", "N3 -2.17 -1.06 0.27", "C4 -2.90 -1.58 -0.63", "N5 -4.24 -1.36 -0.72", "C6 -4.99 -0.66 0.31", "C7 -5.16 -1.52 1.56", "C -0.29 -2.01 1.48", "C -6.33 -0.22 -0.26", "H -0.22 0.68 0.83", "H 1.08 -0.16 -0.04", "H -0.31 0.49 -0.93", "H -0.51 -1.98 -0.66", "H -0.81 -2.96 1.60", "H 0.79 -2.20 1.46", "H -0.52 -1.38 2.34", "H -2.51 -2.22 -1.43", "H -4.76 -1.98 -1.33", "H -4.39 0.21 0.58", "H -6.92 -1.08 -0.56", "H -6.19 0.43 -1.13", "H -6.90 0.33 0.49", "H -5.66 -0.96 2.35", "H -5.77 -2.41 1.34", "H -4.19 -1.85 1.93"]}, "run_times": ["the ground state of a molecule in VASP, in PBEsol and then RPBE and then r²SCAN and then HSE06 (25 atoms): 288 s on 16 vCPUs (AMD EPYC).", "a core hole of a molecule in VASP, in PBEsol and then RPBE and then r²SCAN and then HSE06, 7 runs (25 atoms): 250 to 555 s each on 16 vCPUs (AMD EPYC)."]}